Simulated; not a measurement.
{"formula": "HfTi5In4", "space_group": "P4/mmm", "property": "altermagnetism and spin splitting", "method": {"name": "r²SCAN", "program": "dft", "known_error": "Its classing of a given order agreed with a second analysis for all 137 antiferromagnets in our tests, so it is as sure as the calculated order and structure."}, "notes": ["The values leave out spin–orbit coupling.", "The remaining notes are on the crystal's structure and ground state.", "r²SCAN can give a metal moments that are too large, or that the real one lacks, and can choose the wrong order."], "caution": "The crystal's structure or ground state is in some doubt; see the notes after the results.", "values": {"is_altermagnet": false, "largest_spin_moment_within_a_sphere_μB": 1.06}, "structure": {"cell": {"a": 2.997, "c": 21.639}, "sites": [["Hf", "1a", 0, 0, 0], ["Ti", "1d", 0.5, 0.5, 0.5], ["Ti", "2h", 0.5, 0.5, 0.0992], ["Ti", "2h", 0.5, 0.5, 0.3018], ["In", "2g", 0, 0, 0.2018], ["In", "2g", 0, 0, 0.4016]], "relaxed_in": "r²SCAN", "starting_structure": "a calculated one from the Alexandria database"}, "ground_state": {"method": "r²SCAN", "program": "dft", "energy_above_hull_meV_per_atom": 35, "magnetic_order": "antiferromagnetic", "kind_of_order_is_decided_in_this_method": false}, "notes_on_the_results": {"notes": ["In the calculated order, spins are parallel out to 12.78 Å, and opposed in all of the Ti3–Ti3 pairs at 13.06 Å and in 1/3 at 13.40 Å. That leaves out the Ti atoms with smaller moments. An element's sites are numbered as they come in the structure. The real crystal's pattern can be another.", "It isn't an altermagnet, since a translation takes one spin's atoms to the other's, which makes the two spins' bands the same at every k-point. None of the orders that were searched is one.", "The remaining notes are on the crystal's structure and ground state.", "The magnetic order is undecided, since the lowest states are too close to rank with confidence."]}}